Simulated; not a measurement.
{"formula": "CsGd2Cu3S5", "space_group": "Cmcm", "property": "orbital make-up of the electronic states", "method": {"name": "r²SCAN, with Löwdin's projections of the states", "program": "our DFT code", "known_error": "In our tests on 61 crystals, our DFT code and VASP agreed within 0.05 eV on a centre and 1 point on a share nine times in ten, but another choice of orbitals often changes a share by 10 to 60% of itself, and typically moves a centre by 0.1 eV, or by 0.3 for an early metal's d and 0.7 for a metal's p."}, "notes": ["Our DFT code projects the states on free atoms' orbitals, made orthogonal by Löwdin's method, and our own script averages over energy, so counts and shares are approximate.", "A shell's centre is the mean energy of the middle 80% of its filled states, over all its element's atoms, and its marks are the means around their 10% and 90% points. Its count includes its share of the bonds, so a formally empty shell has one too.", "r²SCAN puts Gd's filled 4f states about 3 eV too high, and its empty ones too low.", "Energies are from the valence-band top, and states are counted down to −12 eV, or −17 for Cs 5p, Gd 5d and S 3p. A shell may have gaps between its marks, so its centre is a mean and needn't be a level. Weight in a distant band can pull a mark far out, and the centre too.", "The shares of the highest filled and the lowest empty state are means over any states that are degenerate with them. Those within 0.3 eV can differ, since a flatter band nearby can outweigh that state.", "The rest of the states lies in shells that aren't named, such as most elements' outer s, or in no orbital, as between the atoms. Most metals' empty p shells aren't projected on, so their neighbours' counts and shares take in part of that weight.", "The empty d shell of Cs isn't projected on, so the other atoms' shares take in part of that weight.", "The d shell of Gd is wide enough to take in part of the neighbours' states, so its weight in the filled states can be too high.", "These states are calculated without spin–orbit coupling, which would split Cs 5p and Gd 4f.", "The remaining notes are on the crystal's structure and ground state.", "The gap in r²SCAN is typically 20 to 30% too narrow, by our tests.", "r²SCAN can choose the wrong magnetic order, or give one to a crystal that really has none."], "structure": {"cell": {"a": 3.98, "b": 14.059, "c": 17.032}, "sites": [["Cs", "4c", 0, 0.0627, 0.25], ["Gd", "8f", 0, 0.1924, 0.5913], ["Cu", "4c", 0, 0.34, 0.25], ["Cu", "8f", 0, 0.4167, 0.5352], ["S", "4c", 0, 0.7713, 0.25], ["S", "8f", 0, 0.1667, 0.0678], ["S", "8f", 0, 0.4391, 0.1065]], "relaxed_in": "r²SCAN", "starting_structure": "a calculated one from the Open Quantum Materials Database"}, "values": {"filled_shells": {"Cs 5p": {"electrons_per_atom": 6.0, "centre_eV": -8.49, "lower_mark_eV": -8.9, "upper_mark_eV": -7.7}, "Gd 5d": {"electrons_per_atom": 1.9, "centre_eV": null, "lower_mark_eV": null, "upper_mark_eV": -1.1}, "Gd 4f": {"electrons_per_atom": 7.1, "centre_eV": -4.81, "lower_mark_eV": -4.9, "upper_mark_eV": -4.6}, "Cu 3d": {"electrons_per_atom": 9.7, "centre_eV": -1.88, "lower_mark_eV": -3.6, "upper_mark_eV": -0.8}, "S 3p": {"electrons_per_atom": 4.9, "centre_eV": -3.24, "lower_mark_eV": -5.0, "upper_mark_eV": -0.8}}, "shares_within_0.3_eV_of_the_valence_band_top_percent": {"S 3p": 46, "Cu 3d": 46, "Gd 4f": 2, "Gd 5d": 2, "the rest": 4}, "shares_within_0.3_eV_of_the_conduction_band_bottom_percent": {"Gd 5d": 39, "Gd 4f": 36, "S 3p": 7, "Cu 3d": 4, "the rest": 14}, "shares_of_the_highest_filled_state_percent": {"S 3p": 49, "Cu 3d": 45, "Gd 5d": 2, "Gd 4f": 1, "the rest": 3}, "shares_of_the_lowest_empty_state_percent": {"Gd 5d": 51, "S 3p": 11, "Cu 3d": 9, "Gd 4f": 6, "the rest": 23}}, "ground_state": {"method": "r²SCAN", "program": "our DFT code", "energy_above_hull_meV_per_atom": 6, "magnetic_order": "antiferromagnetic"}, "notes_on_the_results": {"notes": ["Part of Gd 5d lies far down, among the s bands, which pull its lower mark down to −12.5 eV, and can pull its centre too, which comes out at −4.17 eV, so neither is given as a value.", "The highest energy at which Cs 5p holds most of the states is −8.05 eV, and the next band begins 2.15 eV above that."]}, "run_times": {"this_property": ["Our DFT code, r²SCAN single point with density of states (44 atoms, 48 k-points, 256-point k-mesh for the density of states, spin-polarised): 16 min on 16 vCPUs (Intel Xeon)."]}}